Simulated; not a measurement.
{"formula": "Bi2Ti4O11", "space_group": "C2/m", "property": "electronic permittivity and Born charges", "method": {"name": "HSE06 perturbation theory, with the ions held, on the structure from r²SCAN", "program": "dft", "known_error": "In our tests of HSE06 on 19 crystals without moments, the electronic permittivity was typically 2% from the measured one, and at worst 35% too low."}, "notes": ["The indices and the reflectance, at normal incidence, hold well below the gap and above the vibrations, and the polarisability is by Clausius and Mossotti's relation. A single permittivity is a mean over directions, and the single index and the reflectance follow from the mean electronic permittivity. The principal indices are listed lowest first, and the birefringence is their spread.", "Tensors have x along a and y in the plane of a and b, and a Born tensor is that of the atom at its site's listed position, with a row for each direction of the field. An element's sites are numbered in the structure's order.", "The values leave out spin–orbit coupling."], "caution": "Some of these results are doubtful; see the notes after them.", "values": {"electronic_permittivity": 5.62, "refractive_index": 2.37, "principal_refractive_indices": [2.268, 2.403, 2.436], "birefringence": 0.168, "reflectance_below_the_gap": 0.165, "electronic_polarisability_Å3_per_formula_unit": 30.0, "electronic_permittivity_tensor": [[5.16, 0, -0.11], [0, 5.93, 0], [-0.11, 0, 5.76]], "born_charges_e": [{"site": "Bi", "mean": 4.48, "tensor": [[3.33, 0, 0.29], [0, 5.71, 0], [0.39, 0, 4.4]]}, {"site": "Ti1", "mean": 6.21, "tensor": [[5.89, 0, -0.28], [0, 6.63, 0], [-0.72, 0, 6.12]]}, {"site": "Ti2", "mean": 6.03, "tensor": [[5.93, 0, -0.6], [0, 5.61, 0], [0.07, 0, 6.55]]}, {"site": "O1", "mean": -3.15, "tensor": [[-2.43, 0, -1.13], [0, -1.2, 0], [-2.32, 0, -5.81]]}, {"site": "O2", "mean": -3.14, "tensor": [[-3.19, 0, -0.1], [0, -2.7, 0], [0.51, 0, -3.54]]}, {"site": "O3", "mean": -3.05, "tensor": [[-4.29, 0, 2.28], [0, -1.31, 0], [2.49, 0, -3.54]]}, {"site": "O4", "mean": -2.73, "tensor": [[-2.76, 0, 0.12], [0, -3.0, 0], [-0.4, 0, -2.44]]}, {"site": "O5", "mean": -3.03, "tensor": [[-1.86, 0, -0.54], [0, -4.75, 0], [-0.63, 0, -2.48]]}, {"site": "O6", "mean": -3.2, "tensor": [[-1.84, 0, -0.61], [0, -5.59, 0], [-0.55, 0, -2.15]]}]}, "structure": {"cell": {"a": 14.723, "b": 3.777, "c": 10.164, "beta": 132.79}, "sites": [["Bi", "4i", 0.3898, 0, 0.1404], ["Ti", "4i", 0.1191, 0, 0.5331], ["Ti", "4i", 0.1618, 0, 0.2183], ["O", "2a", 0, 0, 0], ["O", "4i", 0.0633, 0, 0.6683], ["O", "4i", 0.1255, 0, 0.3551], ["O", "4i", 0.2094, 0, 0.0501], ["O", "4i", 0.2994, 0, 0.7601], ["O", "4i", 0.3547, 0, 0.4291]], "relaxed_in": "r²SCAN", "starting_structure": "a calculated one from the Materials Project"}, "ground_state": {"method": "r²SCAN", "program": "dft", "energy_above_hull_meV_per_atom": 0, "magnetic_order": "none"}, "notes_on_the_results": {"notes": ["The field's k-mesh was a little too coarse. So the response is corrected by two thirds of the change that r²SCAN shows from that mesh to a converged one, since HSE06's electronic permittivity changed by about that share in our tests. Uncorrected, its mean is 5.57.", "The structure's stability wasn't tested in HSE06. In r²SCAN a vibration at Γ is imaginary, at 51i cm⁻¹.", "The remaining notes are on the crystal's structure and ground state.", "Without spin–orbit coupling, a wide gap in r²SCAN of an oxide of Bi is typically within about 10% of the measured edge of absorption."]}, "run_times": {"this_property": ["HSE06 single point (17 atoms, 24 k-points): 51 s on 16 vCPUs (Intel Xeon).", "HSE06 DFPT permittivity and Born charges with their ground state (17 atoms, 24 k-points): 8.6 min on 16 vCPUs (Intel Xeon).", "r²SCAN DFPT permittivity and Born charges with their ground state, 2 runs (17 atoms): 59 s (24 k-points) and 1.8 min (81 k-points, 160-point k-mesh for the field's response in a reduced basis) on 16 vCPUs.", "Together these used 3.3 vCPU-hours."]}}